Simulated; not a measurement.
{"formula": "ZnInAlTeSe3", "space_group": "P1", "property": "Seebeck coefficient against doping and temperature", "of": {"carriers": "electrons"}, "method": {"name": "Boltzmann equation at a constant relaxation time, on r²SCAN's bands with spin–orbit coupling and without rVV10", "program": "The DFT code and BoltzTraP2 26.3.1", "known_error": "In our only tests with gaps over 1 eV in r²SCAN, on three oxides and TiCoSb, whose gaps reach 2.2 eV, it fell short of all 14 measured coefficients, typically by a third."}, "notes": ["BoltzTraP2 interpolated the bands from 600 k-points that symmetry leaves distinct, and misses further points near the edges by about 1 meV.", "Each mass is that of one parabolic band with as many electrons and the same conductivity or Seebeck coefficient.", "The values without an axis are for grains of all orientations side by side. In so low a symmetry the axes are the conductivity's principal ones, which are found anew at each doping and temperature.", "While one sign of carrier conducts, the coefficient depends on how the relaxation time changes with energy, and not on its length. The second set of values has scattering in proportion to the density of states, which in doped crystals missed measurements by more, nearly always falling short, and sometimes had the wrong sign.", "Doping only moves the Fermi level in the static crystal's bands, which is crude at 10²¹ per cm³. Phonon drag and polarons are left out, and whether the crystal can be so doped or so heated isn't calculated.", "The remaining notes are on the crystal's structure and ground state.", "The gap in r²SCAN+rVV10 is typically 20 to 30% too narrow, by our tests."], "caution": "Some of these results are doubtful; see the notes after them.", "structure": {"cell": {"a": 5.679, "b": 5.689, "c": 7, "alpha": 112.79, "beta": 113.14, "gamma": 90.7}, "sites": [["Zn", "1a", 0, 0, 0], ["In", "1a", 0.2275, 0.7398, 0.4872], ["Al", "1a", 0.4854, 0.516, 0.0021], ["Te", "1a", 0.6385, 0.1592, 0.73], ["Se", "1a", 0.1011, 0.6071, 0.7556], ["Se", "1a", 0.3877, 0.3604, 0.2429], ["Se", "1a", 0.8361, 0.891, 0.2421]], "relaxed_in": "r²SCAN+rVV10", "starting_structure": "a calculated one from the Open Quantum Materials Database"}, "values": {"net_doping_per_cm3": [1e+18, 1e+19, 1e+20, 1e+21], "seebeck_coefficient_microvolt_per_K": {"300 K": [-283, -114, -52, null], "600 K": [-384, -200, -104, null], "900 K": [-475, -287, -161, -95]}, "seebeck_coefficient_with_scattering_by_density_of_states_microvolt_per_K": {"300 K": [-232, -72, 31, null], "600 K": [-316, -131, 12, null], "900 K": [-376, -184, -23, 34]}, "seebeck_coefficient_by_axis_microvolt_per_K": {"best conducting": {"300 K": [-283, -114, -53, null], "600 K": [-385, -202, -111, null], "900 K": [-482, -295, -174, -113]}, "second": {"300 K": [-284, -115, -56, null], "600 K": [-387, -205, -112, null], "900 K": [-481, -294, -167, -89]}, "third": {"300 K": [-282, -112, -44, null], "600 K": [-378, -193, -85, null], "900 K": [-456, -266, -128, -49]}}, "conductivity_over_relaxation_time_1e18_per_ohm_m_s": {"300 K": [0.14, 1.3, 8.7, null], "600 K": [0.12, 1.1, 7.9, null], "900 K": [0.096, 0.92, 6.8, 35]}, "conductivity_over_relaxation_time_by_axis_1e18_per_ohm_m_s": {"best conducting": {"300 K": [0.16, 1.5, 11, null], "600 K": [0.14, 1.4, 9.7, null], "900 K": [0.12, 1.1, 8.5, 52]}, "second": {"300 K": [0.13, 1.2, 8.8, null], "600 K": [0.12, 1.1, 8.1, null], "900 K": [0.094, 0.9, 6.9, 37]}, "third": {"300 K": [0.12, 1.1, 6.8, null], "600 K": [0.1, 0.96, 6.0, null], "900 K": [0.077, 0.73, 4.8, 16]}}, "undoped_seebeck_coefficient_microvolt_per_K": {"900 K": -413}, "undoped_seebeck_coefficient_with_scattering_by_density_of_states_microvolt_per_K": {"900 K": -894}, "undoped_seebeck_coefficient_by_axis_microvolt_per_K": {"best conducting": {"900 K": -84}, "second": {"900 K": -863}, "third": {"900 K": -625}}, "undoped_conductivity_over_relaxation_time_1e18_per_ohm_m_s": {"900 K": 0.00013}, "undoped_conductivity_over_relaxation_time_by_axis_1e18_per_ohm_m_s": {"best conducting": {"900 K": 0.00019}, "second": {"900 K": 9.7e-05}, "third": {"900 K": 9.4e-05}}, "undoped_carriers_of_each_sign_per_cm3": {"900 K": 950000000000000.0}, "fermi_level_above_the_conduction_band_bottom_eV": {"300 K": [-0.02, 0.08, 0.29, null], "600 K": [-0.1, 0.04, 0.26, null], "900 K": [-0.22, -0.03, 0.2, 0.5]}, "conductivity_mass_in_electron_masses": {"300 K": [0.2, 0.22, 0.32, null], "600 K": [0.23, 0.25, 0.36, null], "900 K": [0.29, 0.31, 0.42, 0.81]}, "seebeck_mass_in_electron_masses": {"300 K": [0.19, 0.2, 0.37, null], "600 K": [0.21, 0.22, 0.41, null], "900 K": [0.29, 0.31, 0.49, 1.1]}, "highest_power_factor_over_relaxation_time_1e10_W_per_m_K2_s": {"300 K": 4.0, "600 K": 16, "900 K": 31}, "doping_at_that_power_factor_per_cm3": {"300 K": 7e+20, "600 K": 8e+20, "900 K": 1e+21}, "seebeck_coefficient_at_that_power_factor_microvolt_per_K": {"300 K": -36, "600 K": -71, "900 K": -95}, "with_a_coefficient_of_at_least_100_microvolt_per_K": {"highest_power_factor_over_relaxation_time_1e10_W_per_m_K2_s": {"300 K": 1.7, "600 K": 10, "900 K": 31}, "doping_at_that_power_factor_per_cm3": {"300 K": 7e+18, "600 K": 1e+20, "900 K": 8e+20}, "seebeck_coefficient_at_that_power_factor_microvolt_per_K": {"300 K": -138, "600 K": -100, "900 K": -101}}, "gap_of_these_bands_eV": 1.68}, "ground_state": {"method": "r²SCAN+rVV10", "program": "dft", "energy_above_hull_meV_per_atom": 33, "magnetic_order": "none"}, "notes_on_the_results": {"notes": ["The bands have a gap of 1.68 eV, against a gap of 1.77 eV without spin–orbit coupling.", "Within 0.3 eV of their bottom, the conduction bands have minima at Γ (one valley) and at the zone-boundary point k = (0.5, −0.5, 0) (one valley, 0.27 eV higher). Here k is in the reciprocal axes of the conventional cell. Valleys with a barrier of under 15 meV between them count as one.", "The undoped values hang on the gap, and the coefficient above all on the assumption that electrons and holes have the same relaxation time. At 900 K they hold only for a perfect crystal, since a real one's defects can outnumber so few carriers. At 900 K the coefficient can be tens of μV/K off, since the sums count no state over 18 kT from the Fermi level. At 300 and 600 K the gap is too wide for the sums to give them.", "A null Seebeck coefficient at one doping is where the Fermi level would lie over 0.5 eV beyond the gap, which wasn't calculated.", "The highest power factor is sought among the dopings of 10¹⁷ to 10²¹ per cm³ that give the coefficient the carriers' own sign, and leave the Fermi level within 0.5 eV of the gap. At 300, 600 and 900 K it is still rising at one of those limits. At 300, 600 and 900 K its coefficient is under 100 μV/K in size, so the carriers' own conduction of heat would leave a poor thermoelectric."]}, "run_times": {"this_property": ["r²SCAN single point, 2 runs (7 atoms): 15 s (4×4×4 k-mesh) and 41 s (240 k-points) on 4 vCPUs (AMD EPYC).", "r²SCAN single point with band energies (7 atoms, 4×4×4 k-mesh, bands at 202 k-points): 16 s on 16 vCPUs (AMD EPYC).", "r²SCAN single point with band energies (7 atoms, 4×4×4 k-mesh, bands at 7 k-points): 14 s on 4 vCPUs (AMD EPYC).", "r²SCAN+SOC single point with band energies, 3 runs (7 atoms, 4×4×4 k-mesh): from 26 s (bands at 122 k-points) to 62 s (bands at 253 k-points) on 16 vCPUs (AMD EPYC), summing to 2.0 min.", "BoltzTraP2, band interpolation and Boltzmann transport (7 atoms, 12 bands, 600 irreducible k-points): 13 s on 4 vCPUs (Intel Xeon).", "BoltzTraP2, band interpolation and search for valleys (7 atoms, 12 bands, 600 irreducible k-points): 9 s on 4 vCPUs (Intel Xeon).", "Together these used 43 vCPU-minutes."]}}